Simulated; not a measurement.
{"formula": "LaSbOTe2", "space_group": "P4/nmm", "property": "one free layer's structure and bands, and the energy to peel it off the crystal", "method": {"name": "r²SCAN+rVV10", "program": "dft", "known_error": "In our tests its exfoliation energies lay within the wide scatter of measurements for three crystals and 35% under the one measurement for a fourth, and of gapless layers only graphene has been compared, whose work function it put 0.3 eV too low."}, "notes": ["The layer's values leave out spin–orbit coupling.", "The layer was relaxed with about 14 Å of vacuum between its images, keeping its symmetry, and wasn't tested for distortions or unstable vibrations. Its cell is converged to about 0.3% by its stress, with any steps made between relaxations in fixed cells.", "The space group and the ground state are the bulk crystal's, as are the sizes of the errors in the later notes, though their warnings about the method hold for the layer too."], "caution": "Some of these results are doubtful; see the notes after them.", "values": {"exfoliation_energy_meV_per_Å2": 28.7, "exfoliation_energy_meV_per_atom": 52, "layer_band_gap_eV": 0.0, "layer_work_function_eV": 4.83, "layer_magnetic_order": "none", "layer_thickness_between_outermost_nuclei_Å": 12.45, "layer_strain_when_freed_percent": -0.2, "layer_spacing_in_the_crystal_Å": 15.55, "shortest_contact_between_layers_Å": 3.67}, "structure": {"free_layer": {"layer_group_in_its_standard_setting": "p4/nmm", "cell": {"a": 4.227, "b": 4.227, "gamma": 90.0}, "columns": ["element", "x", "y", "height_Å"], "atoms": [["La", 0.5, 0.5, -1.17], ["La", 0.0, 0.0, 1.17], ["Sb", 0.0, 0.0, -5.665], ["Sb", 0.5, 0.5, 5.665], ["O", 0.0, 0.5, 0.0], ["O", 0.5, 0.0, 0.0], ["Te", 0.5, 0.5, -6.226], ["Te", 0.0, 0.0, -2.917], ["Te", 0.5, 0.5, 2.917], ["Te", 0.0, 0.0, 6.226]], "relaxed_in": "r²SCAN+rVV10"}, "bulk_crystal": {"origin_choice": 2, "cell": {"a": 4.238, "c": 15.546}, "sites": [["La", "2c", 0.25, 0.25, 0.0748], ["Sb", "2c", 0.25, 0.25, 0.6348], ["O", "2a", 0.75, 0.25, 0], ["Te", "2c", 0.25, 0.25, 0.3985], ["Te", "2c", 0.25, 0.25, 0.8124]], "relaxed_in": "r²SCAN+rVV10", "starting_structure": "a calculated one from the Alexandria database"}}, "ground_state": {"method": "r²SCAN+rVV10", "program": "dft", "energy_above_hull_meV_per_atom": 43, "magnetic_order": "none"}, "notes_on_the_results": {"notes": ["The layer's bands touch or nearly do, so in this method any gap is under 0.05 eV.", "The shortest contact between the crystal's layers is Sb–Te, which may be partly a chemical bond, unlike those in the van der Waals crystals of our tests.", "The remaining notes are on the crystal's structure and ground state.", "The ground state's bands, in r²SCAN+rVV10, touch or overlap only slightly, and that functional can close a real gap."]}, "run_times": {"this_property": ["r²SCAN+rVV10 single point, 9 runs (10 atoms): from 12 s to 42 s (both of those: 845 k-points) on 16 vCPUs (AMD EPYC), summing to 3.7 min.", "r²SCAN+rVV10 single point, 2 runs (10 atoms, 169 k-points, cell with vacuum): 26 to 33 s each on 4 vCPUs (AMD EPYC).", "r²SCAN+rVV10 relaxation in a fixed cell, 3 runs (10 atoms, 169 k-points, cell with vacuum): from 11 s (4 steps) to 20 s (6 steps) on 16 vCPUs (AMD EPYC), summing to 43 s.", "r²SCAN+rVV10 single point with band energies, 4 runs (10 atoms, 169 k-points, cell with vacuum): from 12 s (bands at 34 k-points) to 25 s (bands at 199 k-points) on 16 vCPUs (AMD EPYC), summing to 70 s.", "Together these used 93 vCPU-minutes."]}}